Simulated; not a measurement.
{"material": "amorphous SiO₂/largely crystalline HfO₂ with an oxide layer of 75% Ac and 25% Ce", "family": "dipole layers between amorphous silica and largely crystalline hafnia", "design": {"dopant": "Ac", "codopant": "Ce", "share": 25}, "added_cations_1e14_per_cm2": {"Ac": 5.44, "Ce": 1.81}, "method": "Learned potentials made this structure. NEP89 quenched the two films, and PET-MAD relaxed them, and then, with every mass set to 25 u, melted the middle of the stack at 5000 K, held it at 3200 K for 4.5 ps, cooled it to 1400 K in 9 ps and then to 100 K, and relaxed it. r²SCAN at 500 eV (PAW, Γ point, dipole correction) then relaxed it for up to 12 steps, towards 0.12 eV/Å. Atoms tagged 0 stayed where the potentials put them, and those tagged 2 moved as one body. The undoped stacks' and crystalline oxides' values were calculated beforehand in the DFT code, with the same PAW files. A threshold shift is the vacuum step of a blank, which is the same stack with a layer of HfO₂, less this stack's.", "check_against_measurements": "This method missed its check: for six elements, differences between mean shifts were 0.32 V off, where 0.25 was allowed and predicting no change gives 0.44. That supports a large change's direction, and not its size. The other quantities are unchecked. No measured shift was compared for Ac. No measured shift was compared for Ce.", "limits": "There is no silicon channel, gate metal or fixed charge, and the layer was put at the interface by hand. The potentials have no explicit long-range electrostatics. PET-MAD's energies favour large dipoles more than r²SCAN's do, so it probably exaggerates differences between layers. The slab's free faces can set its gap. The melt's height is fixed by an assumed volume for each oxide, which the added thickness mostly repeats.", "note": "This is one small glass. Its step scatters from glass to glass by 0.6 to 1.2 V, depending on the layer, so only the mean of many is a prediction. A state's shares are as the DFT code divides it among the atoms, and another division would give other shares.", "zero_of_the_shifts": "The blank only adds HfO₂ to HfO₂, which should shift nothing, yet its vacuum step lies 0.26 ± 0.05 V from that of the stack with no layer, for an unknown cause. So the zero of these shifts is unsure by about that much, and those from the blank were mostly more negative than the measured ones.", "threshold_shift_of_all_cells_V": {"mean": -0.518, "standard_error": 0.067, "cells": 126, "mean_from_the_stack_with_no_layer": -0.249}, "r2SCAN": {"vacuum_step_hafnia_less_silica_eV": -0.981, "slab_gap_eV": 1.124, "highest_filled_state_shares": {"O": 0.92, "Si": 0.02, "Hf": 0.01, "Ce": 0.03, "Ac": 0.02}, "lowest_empty_state_shares": {"O": 0.04, "Si": 0.0, "Hf": 0.0, "Ce": 0.95, "Ac": 0.0}, "threshold_shift_V": -0.646, "largest_force_left_eV_per_angstrom": 0.103, "dopants": {"Ac": {"effective_coordination_number": 5.84, "oxygen_bond_angstrom": 2.526, "share_of_its_oxygens_on_Si": 0.55, "share_of_its_oxygens_on_Hf": 0.48}, "Ce": {"effective_coordination_number": 5.19, "oxygen_bond_angstrom": 2.25, "share_of_its_oxygens_on_Si": 0.75, "share_of_its_oxygens_on_Hf": 0.25}}, "Si_O_Si_bridges": 40, "oxygens_on_one_Si": 16, "O_O_bonds": 0}, "structure_from_the_learned_potentials": {"cell_angstrom": [10.5, 10.5, 30.0], "elements": "O O O Si O Si Si Si O O O O O O Si O Si Si O O O O O O Si O Si O O Si Si Si O Si O O O Si Si O O O O O O O O Si O O O Si O Si O O O O O O Si O Si O Si O Si O Si O Si O O O O O O O Hf O O O O O O Hf Hf Hf O Hf O Hf O O Hf O O O O O O O O O O Hf O O Hf O O O O Hf O Hf Hf O O O O Hf O Hf O O Hf O O O Hf Hf O O Hf Hf Hf Hf O Hf Hf O O Hf O Ce O Ac Ac O Ac O O O O O O Ac Ac Ce O O O O Ac", "tags": "101000111111111001111000110001010101111100111011101011100000001001110000112112112122122211111222121211211222112211112222212112211111212222212221111111111111111111111", "positions_angstrom": [[6.457, 7.146, 11.545], [4.009, 0.845, 5.906], [0.446, 0.572, 11.523], [4.506, 9.771, 6.021], [3.148, 3.468, 6.373], [2.521, 4.906, 6.97], [4.18, 4.899, 9.668], [9.256, 2.942, 9.39], [3.963, 9.567, 12.065], [5.289, 5.436, 14.038], [9.716, 3.886, 12.754], [1.766, 7.63, 12.944], [1.424, 4.412, 14.232], [6.466, 3.688, 15.663], [5.344, 2.43, 15.841], [4.399, 2.02, 8.266], [7.486, 9.611, 6.212], [3.957, 2.013, 9.873], [3.975, 3.176, 16.297], [2.54, 1.305, 10.18], [8.412, 0.43, 15.476], [7.993, 0.663, 6.071], [10.472, 0.589, 6.455], [8.596, 8.468, 5.798], [5.229, 10.331, 11.416], [8.766, 8.851, 9.997], [9.773, 7.464, 6.354], [3.448, 8.718, 5.31], [9.188, 4.302, 8.483], [1.152, 1.823, 10.87], [3.411, 1.947, 6.968], [6.629, 4.599, 14.265], [0.634, 7.739, 5.464], [0.829, 4.118, 12.763], [2.069, 1.305, 7.626], [0.294, 2.736, 9.845], [9.612, 7.043, 12.757], [9.354, 0.822, 14.207], [0.622, 7.003, 11.97], [8.312, 2.957, 10.712], [2.666, 6.396, 6.262], [0.243, 10.16, 8.851], [6.392, 10.12, 12.545], [3.747, 3.542, 10.354], [1.027, 5.441, 11.785], [9.349, 5.873, 6.281], [5.84, 9.688, 10.033], [8.735, 6.891, 14.232], [0.525, 7.842, 10.545], [8.902, 1.745, 8.349], [5.0, 1.36, 10.917], [9.834, 4.478, 6.994], [4.122, 6.208, 10.711], [8.388, 3.056, 12.346], [1.59, 2.838, 12.104], [1.863, 9.152, 7.15], [10.144, 7.732, 7.93], [6.03, 9.548, 5.439], [9.42, 3.087, 6.189], [0.948, 4.583, 7.143], [9.185, 1.55, 6.749], [3.348, 5.159, 8.327], [5.782, 6.514, 10.258], [7.209, 9.273, 7.775], [2.166, 7.961, 6.035], [7.948, 5.518, 14.513], [10.208, 8.648, 9.307], [5.835, 5.003, 9.607], [1.078, 0.036, 7.511], [4.611, 9.432, 7.618], [5.838, 8.989, 8.573], [5.655, 7.423, 8.961], [1.263, 4.412, 17.155], [5.188, 0.86, 21.014], [1.726, 4.409, 24.638], [7.133, 8.582, 17.306], [8.499, 1.597, 13.043], [4.165, 0.9, 24.688], [1.086, 0.926, 19.369], [7.446, 10.053, 19.721], [1.761, 2.662, 22.681], [8.072, 4.626, 20.211], [1.725, 0.909, 24.634], [6.978, 7.903, 24.639], [10.054, 0.885, 21.007], [5.602, 4.403, 23.165], [0.354, 4.405, 23.163], [8.271, 6.152, 24.263], [2.293, 2.579, 18.971], [9.053, 9.499, 20.736], [5.299, 8.015, 21.023], [4.018, 6.145, 20.547], [3.848, 8.484, 15.535], [4.168, 4.402, 24.689], [5.602, 0.901, 23.166], [9.415, 0.904, 24.69], [5.949, 1.432, 17.06], [1.763, 9.653, 22.68], [10.442, 6.153, 19.162], [9.418, 4.404, 24.688], [10.324, 2.709, 19.155], [2.822, 7.869, 20.849], [9.734, 2.656, 22.873], [10.252, 9.552, 19.17], [8.074, 7.654, 20.154], [8.269, 9.651, 24.264], [9.739, 9.657, 22.875], [4.486, 2.651, 22.875], [1.335, 7.789, 19.438], [10.489, 4.388, 21.078], [7.012, 6.154, 22.679], [9.737, 6.154, 22.869], [2.379, 9.641, 19.025], [6.394, 8.213, 19.116], [10.464, 7.909, 21.108], [9.062, 2.815, 20.642], [8.268, 2.654, 24.265], [4.487, 9.65, 22.872], [7.014, 9.648, 22.682], [6.977, 4.406, 24.635], [1.727, 7.902, 24.632], [6.071, 0.962, 19.1], [1.763, 6.15, 22.676], [1.278, 4.414, 19.224], [2.554, 6.152, 19.018], [4.488, 6.151, 22.872], [0.351, 0.907, 23.165], [4.884, 2.628, 19.118], [4.941, 9.687, 18.915], [5.211, 4.444, 21.02], [3.77, 9.664, 20.656], [3.7, 2.682, 20.693], [9.419, 7.902, 24.685], [5.377, 6.411, 18.974], [0.354, 7.903, 23.16], [5.606, 7.901, 23.165], [3.018, 6.151, 24.261], [3.017, 2.653, 24.264], [4.167, 7.901, 24.689], [9.242, 6.12, 20.743], [3.019, 9.65, 24.263], [7.011, 2.652, 22.682], [6.974, 0.902, 24.635], [2.499, 9.577, 16.682], [1.025, 0.644, 17.368], [1.87, 2.486, 16.205], [0.256, 1.518, 14.619], [1.792, 10.3, 13.328], [9.564, 9.179, 16.774], [7.048, 3.739, 12.936], [1.564, 6.34, 15.702], [1.155, 9.175, 15.334], [2.727, 4.431, 20.714], [5.356, 1.506, 14.553], [7.58, 2.222, 19.453], [9.789, 7.039, 15.44], [9.678, 9.866, 13.493], [4.297, 7.241, 13.014], [6.41, 4.29, 18.541], [8.225, 9.072, 12.009], [2.617, 0.894, 20.814], [2.934, 0.704, 15.57], [1.26, 7.961, 17.44], [7.641, 8.091, 14.11], [6.106, 9.922, 15.286]]}, "structure_after_r2SCAN": {"cell_angstrom": [10.5, 10.5, 30.0], "elements": "O O O Si O Si Si Si O O O O O O Si O Si Si O O O O O O Si O Si O O Si Si Si O Si O O O Si Si O O O O O O O O Si O O O Si O Si O O O O O O Si O Si O Si O Si O Si O Si O O O O O O O Hf O O O O O O Hf Hf Hf O Hf O Hf O O Hf O O O O O O O O O O Hf O O Hf O O O O Hf O Hf Hf O O O O Hf O Hf O O Hf O O O Hf Hf O O Hf Hf Hf Hf O Hf Hf O O Hf O Ce O Ac Ac O Ac O O O O O O Ac Ac Ce O O O O Ac", "tags": "101000111111111001111000110001010101111100111011101011100000001001110000112112112122122211111222121211211222112211112222212112211111212222212221111111111111111111111", "positions_angstrom": [[6.547, 7.139, 11.483], [4.009, 0.845, 5.906], [0.311, 0.661, 11.374], [4.506, 9.771, 6.021], [3.148, 3.468, 6.373], [2.521, 4.906, 6.97], [4.186, 4.909, 9.668], [9.267, 2.949, 9.36], [3.855, 9.606, 11.829], [5.29, 5.555, 13.961], [9.662, 3.902, 12.675], [1.746, 7.585, 12.89], [1.372, 4.435, 14.13], [6.454, 3.751, 15.486], [5.296, 2.52, 15.594], [4.399, 2.02, 8.266], [7.486, 9.611, 6.212], [3.948, 2.039, 9.867], [3.928, 3.283, 16.016], [2.534, 1.321, 10.175], [8.366, 0.517, 15.335], [7.993, 0.663, 6.071], [10.472, 0.589, 6.455], [8.596, 8.468, 5.798], [5.186, 10.355, 11.339], [8.761, 8.829, 9.967], [9.773, 7.464, 6.354], [3.448, 8.718, 5.31], [9.188, 4.302, 8.483], [1.12, 1.876, 10.787], [3.411, 1.947, 6.968], [6.612, 4.685, 14.118], [0.634, 7.739, 5.464], [0.772, 4.13, 12.67], [2.069, 1.305, 7.626], [0.33, 2.816, 9.744], [9.585, 7.068, 12.633], [9.278, 0.899, 14.054], [0.612, 6.989, 11.896], [8.286, 2.968, 10.631], [2.666, 6.396, 6.262], [0.243, 10.16, 8.851], [6.263, 10.03, 12.526], [3.73, 3.561, 10.353], [0.953, 5.426, 11.656], [9.349, 5.873, 6.281], [5.897, 9.731, 10.001], [8.747, 6.917, 14.12], [0.553, 7.863, 10.496], [8.902, 1.745, 8.349], [5.02, 1.399, 10.885], [9.834, 4.478, 6.994], [4.16, 6.219, 10.702], [8.322, 3.107, 12.25], [1.56, 2.854, 12.042], [1.863, 9.152, 7.15], [10.144, 7.732, 7.93], [6.03, 9.548, 5.439], [9.42, 3.087, 6.189], [0.948, 4.583, 7.143], [9.185, 1.55, 6.749], [3.348, 5.159, 8.327], [5.812, 6.493, 10.24], [7.209, 9.273, 7.775], [2.166, 7.961, 6.035], [7.964, 5.546, 14.404], [10.211, 8.654, 9.292], [5.841, 4.99, 9.574], [1.078, 0.036, 7.511], [4.611, 9.432, 7.618], [5.838, 8.989, 8.573], [5.655, 7.423, 8.961], [1.292, 4.525, 16.944], [5.207, 1.059, 20.765], [1.701, 4.614, 24.377], [7.104, 8.621, 17.075], [8.364, 1.642, 12.925], [4.14, 1.105, 24.427], [1.114, 1.128, 19.146], [7.475, 10.24, 19.419], [1.736, 2.867, 22.42], [8.107, 4.823, 19.894], [1.7, 1.114, 24.374], [6.953, 8.108, 24.378], [10.067, 1.093, 20.755], [5.578, 4.608, 22.904], [0.329, 4.611, 22.902], [8.246, 6.357, 24.002], [2.31, 2.778, 18.814], [9.058, 9.699, 20.466], [5.309, 8.218, 20.785], [4.027, 6.331, 20.29], [3.77, 8.604, 15.359], [4.143, 4.607, 24.428], [5.577, 1.106, 22.905], [9.39, 1.11, 24.43], [5.868, 1.529, 16.828], [1.738, 9.859, 22.42], [10.457, 6.354, 18.913], [9.393, 4.609, 24.427], [10.34, 2.901, 18.882], [2.836, 8.066, 20.615], [9.709, 2.862, 22.612], [10.285, 9.743, 18.94], [8.085, 7.855, 19.921], [8.244, 9.857, 24.003], [9.714, 9.862, 22.614], [4.461, 2.857, 22.614], [1.348, 7.983, 19.215], [10.492, 4.587, 20.824], [6.988, 6.36, 22.418], [9.712, 6.359, 22.608], [2.396, 9.84, 18.796], [6.386, 8.384, 18.895], [10.466, 8.104, 20.86], [9.072, 3.018, 20.344], [8.243, 2.859, 24.004], [4.462, 9.856, 22.612], [6.989, 9.853, 22.421], [6.952, 4.611, 24.374], [1.702, 8.108, 24.371], [6.076, 1.159, 18.863], [1.738, 6.356, 22.415], [1.296, 4.601, 18.989], [2.558, 6.345, 18.763], [4.463, 6.357, 22.611], [0.326, 1.112, 22.904], [4.902, 2.828, 18.867], [4.957, 9.869, 18.665], [5.212, 4.645, 20.781], [3.786, 9.858, 20.4], [3.717, 2.891, 20.436], [9.394, 8.107, 24.424], [5.37, 6.596, 18.736], [0.329, 8.108, 22.899], [5.581, 8.106, 22.904], [2.993, 6.356, 24.0], [2.992, 2.858, 24.003], [4.142, 8.106, 24.428], [9.248, 6.311, 20.474], [2.994, 9.855, 24.002], [6.986, 2.857, 22.422], [6.949, 1.108, 24.374], [2.436, 9.778, 16.476], [1.077, 0.86, 17.145], [1.81, 2.65, 15.871], [0.177, 1.617, 14.412], [1.733, 10.334, 13.124], [9.514, 9.25, 16.579], [6.99, 3.858, 12.765], [1.655, 6.504, 15.546], [1.08, 9.32, 15.153], [2.738, 4.646, 20.49], [5.35, 1.613, 14.303], [7.595, 2.41, 19.171], [9.808, 7.089, 15.303], [9.595, 9.931, 13.337], [4.35, 7.41, 12.974], [6.423, 4.484, 18.209], [8.148, 9.064, 11.951], [2.64, 1.076, 20.6], [2.887, 0.838, 15.265], [1.279, 8.156, 17.238], [7.643, 8.114, 13.999], [6.023, 10.012, 15.183]]}, "run_times": ["melt and quench of 2 cells with the learned potential PET-MAD, 64 runs (165 atoms): 2,107 to 7,137 s each on 4 vCPUs (AMD EPYC, Intel Xeon).", "r²SCAN relaxation, 128 runs (165 atoms): 450 to 18,720 s each on 16 vCPUs (AMD EPYC, Intel Xeon).", "HSE06 single point, 4 runs (165 atoms): 809 to 3,202 s each on 16 vCPUs (AMD EPYC, Intel Xeon)."]}